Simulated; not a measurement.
{"material": "amorphous Ga₉₅Zn₅ oxide", "nominal_atomic_percent": {"Ga": 38.38, "O": 59.6, "Zn": 2.02}, "how_its_cells_were_made": "The learned potential PET-MAD-S 1.6 cooled 6 melts of about 99 atoms (starting temperature 2600 to 3200 K) at 58 to 71 K/ps, with its pressure corrected to DFT's, to 45% of their starting temperature, and then to 300 K in a few ps. VASP, in r²SCAN+rVV10 without spin, then relaxed each glass's atoms and volume at 0 K. Springs kept the hot anions from pairing. So fast a quench leaves more disorder than a real glass has, and the composition may really crystallise or unmix.", "cell": "Number 4 of 6. One cell's values scatter about the glass's.", "atoms_in_the_cell": {"Ga": 38, "O": 59, "Zn": 2}, "structure": {"method": "A learned potential's quench, last relaxed in r²SCAN+rVV10 by our DFT code.", "cubic_cell_side_angstrom": 10.618, "positions_angstrom": {"Ga": [[10.14, 1.04, 9.05], [9.17, 3.26, 0.48], [8.68, 8.59, 6.04], [2.2, 6.69, 3.16], [8.46, 6.34, 3.45], [1.76, 3.27, 10.39], [4.63, 2.33, 0.51], [2.76, 8.72, 0.86], [8.45, 6.1, 9.52], [4.41, 8.8, 3.72], [5.07, 1.88, 7.88], [9.91, 1.53, 2.8], [0.0, 8.62, 8.84], [3.12, 1.75, 5.28], [7.12, 9.07, 9.05], [7.81, 0.43, 7.07], [0.16, 4.57, 2.46], [2.59, 7.33, 7.87], [8.14, 5.45, 6.18], [8.97, 10.21, 0.94], [9.11, 3.39, 7.69], [5.23, 2.47, 3.16], [10.62, 7.3, 0.99], [2.22, 0.25, 9.25], [10.18, 9.06, 3.58], [4.39, 4.39, 5.79], [6.39, 5.0, 0.98], [8.1, 3.21, 4.4], [1.09, 9.68, 6.33], [7.2, 0.0, 3.85], [5.68, 9.8, 1.16], [2.59, 0.77, 2.11], [5.51, 5.8, 3.71], [4.31, 9.94, 6.95], [0.05, 1.78, 5.91], [5.58, 7.46, 6.65], [4.36, 4.6, 8.9], [0.47, 6.68, 5.69]], "O": [[4.03, 7.0, 3.27], [1.81, 7.2, 1.37], [7.25, 9.8, 0.18], [5.09, 6.07, 5.54], [4.55, 8.57, 0.39], [9.77, 6.14, 2.15], [9.44, 1.27, 7.26], [7.42, 7.15, 6.43], [1.2, 1.83, 9.36], [7.07, 7.28, 9.55], [8.43, 9.39, 7.82], [2.83, 3.45, 5.89], [10.43, 7.97, 6.96], [2.49, 4.42, 9.13], [3.68, 1.55, 3.55], [6.83, 1.86, 3.87], [8.83, 5.24, 7.97], [9.67, 5.71, 5.1], [2.85, 2.48, 1.04], [9.26, 3.47, 2.62], [5.79, 3.34, 1.58], [1.03, 7.74, 4.22], [6.66, 6.28, 2.31], [5.13, 3.81, 7.35], [4.86, 4.07, 4.02], [8.75, 10.53, 2.87], [3.1, 9.52, 2.64], [0.81, 10.25, 8.11], [9.9, 7.19, 9.93], [7.49, 10.11, 5.56], [4.28, 6.54, 8.09], [0.31, 4.02, 0.65], [6.01, 9.48, 2.97], [10.22, 9.85, 5.25], [10.21, 8.93, 1.72], [8.67, 8.04, 4.14], [2.7, 8.87, 6.74], [4.73, 2.8, 9.46], [7.9, 3.54, 6.27], [3.82, 0.39, 8.47], [4.61, 1.06, 6.17], [9.48, 1.96, 4.58], [9.82, 10.05, 9.92], [0.13, 3.39, 6.81], [1.63, 0.86, 5.84], [0.96, 0.91, 2.93], [6.64, 1.02, 8.24], [5.06, 5.4, 10.42], [4.93, 8.85, 5.47], [5.56, 8.87, 7.97], [1.84, 6.08, 6.73], [4.94, 0.81, 1.41], [7.42, 5.03, 4.31], [1.81, 8.1, 9.36], [9.34, 1.47, 0.99], [2.21, 10.4, 0.41], [9.16, 2.64, 9.35], [1.63, 4.98, 3.37], [8.04, 4.75, 0.16]], "Zn": [[1.73, 4.21, 7.34], [5.11, 7.23, 9.78]]}}, "density": {"method": "The volume that VASP's r²SCAN+rVV10 gave after the learned potential's quench.", "known_error": "It was 4% from the measured density (root mean square) in 45 oxide glasses and dense films.", "g_per_cm3": 5.17}, "thermal_conductivity": {"method": "Calculated by the harmonic theory of Allen and Feldman, in r²SCAN+rVV10 without spin, by our plane-wave PAW DFT code. That relaxed the cell's atoms again at its volume, to 0.003 eV/Å, and found its force constants by perturbation theory, at 500 eV and Γ. They were interpolated to 4×4×4 wavevectors, with the long-ranged forces of the Born charges. A mode's diffusivity sums its couplings to the others by the heat flux, and we gave that sum's delta function a Gaussian's standard deviation of 1.1 meV, which is four spacings of the lower half of the modes. The modes have Bose–Einstein statistics, and the structure is frozen at every temperature. Anharmonicity, the long free paths of sound waves, any electrons' heat and a film's interfaces are left out.", "known_error": "It usually reads low, and it failed its check on films. For about 55 bulk oxide glasses at room temperature, it gave a median 0.8 of the measured value, and 0.65 to 1.1 for eight in ten. About a quarter of those were measured as diffusivities, which we multiplied by our own heat capacities. For 19 oxide and nitride films the median was 0.8 too, but that range was 0.5 to 1.6, and it predicted the changes between one laboratory's films no better than assuming none. In–Zn and In–Ga–Zn oxides read 0.45 to 0.75, and no oxide of Hf or Zr could be checked. Other temperatures are nearly unchecked, and the cold values can be much lower still, as Si₃N₄'s was at 100 K.", "at_300_k_w_per_m_k": 0.876, "along_x_y_and_z_at_300_k_w_per_m_k": [0.784, 0.917, 0.927], "by_temperature_w_per_m_k": {"100 K": 0.483, "150 K": 0.644, "200 K": 0.751, "250 K": 0.825, "300 K": 0.876, "400 K": 0.941, "500 K": 0.977, "600 K": 0.998}}, "dielectric_response": {"method": "Perturbation theory in r²SCAN+rVV10 by our DFT code, on a shifted 2×2×2 mesh, with the ions' part from the harmonic modes at Γ. One soft mode can dominate that part in a cell.", "known_error": "These weren't themselves checked against measurements. In 356 oxide cells both constants were a median 2% above those of a method in VASP, whose static constant erred by about 25% against measured oxides. That one was 1.6 to 1.8 times too high for five of nine films with much La or Zr, and only 0.4 to 0.6 of the four highest measured constants, those of Nb₂O₅, SrTa₂O₆, LaLuO₃ and a bismuth borate.", "electronic_dielectric_constant": 3.53, "static_dielectric_constant": 12.3, "mean_born_charges_e": {"Ga": 2.93, "O": -1.96, "Zn": 2.1}}, "run_times": ["r²SCAN+rVV10 relaxation, perturbation theory with a field and Allen–Feldman sums in our DFT code (99 atoms): 583 s on 16 vCPUs (AMD EPYC)."]}